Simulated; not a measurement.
{"film": "amorphous Ga–Zn oxide (Ga:Zn = 5:1)", "defect": "an oxygen vacancy", "method": "Plane-wave PAW DFT in VASP 6.6.1, with the potentials In_d, Ga_d_GW, Zn, O and H, at 450 eV, in a periodic amorphous cell of about 72 metal atoms, made self-consistent at the one k-point (¼, ¼, ¼). Each run begins with a rough one in PBEsol, which in a charged cell gives a BRMIX warning, as it starts from neutral atoms. Every run is a single point at a structure that r²SCAN relaxed in our DFT code, in a cell that a learned potential had quenched. A defect's structure is a minimum from a search about one site. It needn't be the lowest there, nor its charge the stable one. The cell has one defect for about 100 O, and a uniform background cancels any charge. Its O are matched to the perfect film's by the least movement, which also names any vacant site, and a distance from the defect is from the nearest of that site and its H. The O K edge is the absorption of X-rays by one O's 1s electron, in the dipole approximation, as the mean of three polarisations. The cell is made self-consistent, without spin, with a whole 1s electron or half of one taken from that O and from the cell, in the meta-GGA r²SCAN or LAK. With that density held, the empty levels are found at four special k-points. A line's energy is its level, plus the cost in total energy of the whole hole in the same functional, plus one constant for each method, which puts crystalline ZnO's highest peak at 537.6 eV, the median of seven published spectra, which span 1.1 eV. Lines are Gaussians, 1 eV wide at half height, and there are no vibrations or excitations of a second electron. Everything is for 528 to 548 eV. The edge is where the cross-section first reaches 0.25 Mb, the mean energy is weighted by it, and a peak is a maximum that stands out by 3% of the highest. An initial-state shift is the depth of r²SCAN's 1s level with no hole, less the mean in the perfect cell. For that, the levels of the half of the atoms that lie furthest from the defect are aligned with the perfect cell's. The O is the hydroxyl's, or at a vacancy the one within 4 Å whose level the vacancy changes most, up or down. It's compared with the O at the same site of the perfect film. A film's spectrum would be the mean over all its O. The initial-state shifts aren't corrected for the charged defect's periodic images or background. In, Ga and Zn count as bonded to O within 2.65, 2.35 and 2.5 Å, and to H within 2.45, 2.2 and 2.25, and H to O within 1.3.", "film's_making": "The film is modelled by 8 cubic, periodic and stoichiometric cells of 174 atoms, with no surface and no hydrogen of their own. A learned potential cooled each from a melt, at 10 K/ps from 1,900 to 700 K, at no pressure. r²SCAN relaxed the cells to zero pressure, though a cube keeps a shear stress of about 1 GPa, and aged them: it put a vacancy (neutral, and +2) or a proton at each O, or a hydride beside each metal atom, relaxed, undid that and relaxed again, and kept any form that was over 0.04 eV lower with no O–O or metal–metal bond. A wider search can still find lower ones. A sputtered or ALD film isn't made so, and its structure may differ.", "known_errors": "At three sites in r²SCAN with a whole hole, a 3×3×3 mesh in place of the four k-points changed the cross-section by 1% on average, and moved the edge and peaks by at most 0.1 eV, though a faint peak can come or go. No larger cell was tried, and no second code has repeated a spectrum.", "lab_check": "Six measured peaks of crystalline β-Ga₂O₃, In₂O₃ and Mg(OH)₂ were compared with our nearest ones. On the scale that we had fixed beforehand, from the highest peaks of ZnO and MgO, r²SCAN's with a whole hole were 1.0 eV off on average, or 30% of the peaks' spacing, which misses our bar of 15%. That matched different peaks of MgO, so after seeing the spectra we set the scale here on ZnO alone. On it the miss is 0.5 eV (15%) with a whole hole in either functional, which is no fresh test. Half a hole does as well on the oxides, but gives no separate first peak in the hydroxide. The heights weren't checked, and we found no measured spectrum of a film like these or of a defect.", "series": "O K edges: oxygen vacancies in amorphous Ga–Zn oxide (Ga:Zn = 5:1)", "cell": {"name": "cell 7, site 72", "atoms_with_no_defect": "Ga60 Zn12 O102", "side_Å": 12.86, "film's_density_g/cm³": 5.2}, "charge": "+2", "metals_about_the_vacant_site_in_the_perfect_film": "Ga3", "atoms_within_4_Å_of_the_defect_or_described_below,_by_their_numbers_in_this_cell,_xyz_in_Å": "the vacant site: 0.00 0.00 0.00; Ga 14: 1.62 -0.38 -0.20; O 149: 0.24 -1.96 -0.26; O 167: -1.30 1.48 0.34; Ga 39: -0.98 -1.92 1.11; O 163: 1.90 1.45 -0.50; Ga 28: -1.72 1.51 -1.45; O 74: 2.19 -0.64 1.53; O 161: -2.51 -1.06 0.72; O 127: -0.49 -0.97 2.62; Ga 0: -0.47 2.16 1.86; O 138: 1.12 1.57 2.46; O 171: 2.60 -1.25 -1.41; O 84: -2.37 -0.03 -2.17; Ga 23: -2.83 0.66 1.37; O 99: -0.30 2.17 -2.37; O 140: 0.52 -0.76 -3.21; Ga 37: 1.16 -0.19 3.15; Ga 17: 1.13 2.82 -1.48; O 153: -1.93 1.34 2.88; Zn 62: -1.36 -1.19 -3.33; Ga 53: -0.12 -3.71 -1.03; Ga 41: 1.67 -2.23 -2.71", "about_this_form": ["A wider search in r²SCAN has since found a lower form at this site and charge."], "O": "atom 149", "is": "the most changed O within 4 Å", "neighbours_(and_how_many_O_each_metal_has)": "Ga at 1.84 Å (4 O), Ga at 1.95 Å (4 O), Ga at 2.09 Å (4 O)", "from_the_defect_Å": 1.99, "in_the_perfect_film": "Ga at 1.80 Å (4 O), Ga at 1.87 Å (5 O), Ga at 2.12 Å (6 O)", "moved_from_there_Å": 0.67, "initial-state_shift_in_r²SCAN_eV": 0.73, "of_which_the_change_from_the_perfect_film_eV": 1.25, "absorption_in_the_perfect_film": {"cross-section_in_Mb_at_every_0.5_eV_from_528_eV": {"r²SCAN, whole hole": "0.00 0.00 0.00 0.00 0.00 0.00 0.01 0.05 0.13 0.25 0.44 0.75 1.06 1.18 1.38 1.28 0.86 0.61 0.53 0.50 0.50 0.51 0.53 0.56 0.66 0.73 0.72 0.61 0.50 0.44 0.39 0.36 0.36 0.41 0.45 0.41 0.40 0.42 0.40 0.36 0.36", "r²SCAN, half a hole": "0.00 0.00 0.00 0.00 0.00 0.01 0.03 0.06 0.12 0.20 0.31 0.56 0.82 1.02 1.29 1.44 1.21 0.92 0.75 0.67 0.61 0.58 0.57 0.65 0.81 0.94 0.93 0.77 0.65 0.54 0.46 0.44 0.47 0.51 0.51 0.48 0.50 0.50 0.44 0.41 0.44", "LAK, whole hole": "0.00 0.00 0.00 0.00 0.00 0.00 0.02 0.07 0.14 0.26 0.44 0.77 1.09 1.26 1.41 1.18 0.74 0.54 0.49 0.47 0.47 0.48 0.50 0.55 0.64 0.70 0.68 0.58 0.47 0.43 0.41 0.37 0.37 0.41 0.43 0.39 0.38 0.40 0.39 0.36 0.36"}, "peaks_in_eV_(and_Mb)": {"r²SCAN, whole hole": "535.1 (1.40), 540.6 (0.74), 544.9 (0.45)", "r²SCAN, half a hole": "535.4 (1.44), 540.7 (0.96), 544.6 (0.52)", "LAK, whole hole": "535.0 (1.41), 540.6 (0.70), 544.8 (0.43)"}, "edge_eV": {"r²SCAN, whole hole": 532.5, "r²SCAN, half a hole": 532.78, "LAK, whole hole": 532.46}, "mean_energy_eV": {"r²SCAN, whole hole": 538.87, "r²SCAN, half a hole": 539.26, "LAK, whole hole": 538.82}}, "absorption_with_the_defect": {"cross-section_in_Mb_at_every_0.5_eV_from_528_eV": {"r²SCAN, whole hole": "0.00 0.00 0.00 0.00 0.00 0.00 0.00 0.01 0.06 0.36 0.96 1.23 1.17 1.19 1.17 0.96 0.75 0.62 0.66 0.69 0.59 0.55 0.50 0.48 0.52 0.61 0.66 0.60 0.48 0.39 0.36 0.35 0.36 0.34 0.31 0.28 0.27 0.28 0.31 0.36 0.37", "r²SCAN, half a hole": "0.00 0.00 0.00 0.00 0.00 0.00 0.00 0.01 0.07 0.23 0.52 0.92 1.29 1.30 1.24 1.25 1.02 0.81 0.86 0.84 0.77 0.70 0.64 0.64 0.69 0.78 0.82 0.76 0.62 0.52 0.49 0.50 0.47 0.40 0.34 0.31 0.30 0.33 0.38 0.39 0.37", "LAK, whole hole": "0.00 0.00 0.00 0.00 0.00 0.00 0.00 0.01 0.09 0.49 1.08 1.16 1.05 1.10 1.13 0.95 0.74 0.62 0.64 0.64 0.55 0.51 0.46 0.45 0.50 0.60 0.64 0.57 0.46 0.39 0.36 0.34 0.35 0.34 0.30 0.27 0.26 0.27 0.31 0.36 0.36"}, "peaks_in_eV_(and_Mb)": {"r²SCAN, whole hole": "533.5 (1.23), 534.7 (1.20), 537.3 (0.70), 540.9 (0.66)", "r²SCAN, half a hole": "534.2 (1.34), 537.2 (0.87), 541.0 (0.82)", "LAK, whole hole": "533.3 (1.20), 534.8 (1.14), 537.3 (0.65), 540.9 (0.64)"}, "edge_eV": {"r²SCAN, whole hole": 532.38, "r²SCAN, half a hole": 532.54, "LAK, whole hole": 532.26}, "mean_energy_eV": {"r²SCAN, whole hole": 538.32, "r²SCAN, half a hole": 538.71, "LAK, whole hole": 538.28}}, "change_from_the_perfect_film_eV": {"edge": {"r²SCAN, whole hole": -0.12, "r²SCAN, half a hole": -0.24, "LAK, whole hole": -0.19}, "mean energy": {"r²SCAN, whole hole": -0.55, "r²SCAN, half a hole": -0.56, "LAK, whole hole": -0.55}}, "run_times": ["r²SCAN ground state, with core levels and field gradients, in VASP, 2 runs (173 to 174 atoms): 551 to 826 s each on 16 vCPUs (AMD EPYC).", "r²SCAN single point with a core hole, and its absorption at that density, in VASP, 2 runs (173 to 174 atoms): 1,602 to 1,626 s each on 16 vCPUs (Intel Xeon).", "r²SCAN single point with half a core hole, and its absorption at that density, in VASP, 2 runs (173 to 174 atoms): 2,037 to 2,097 s each on 16 vCPUs (AMD EPYC).", "LAK single point with a core hole, and its absorption at that density, in VASP, 2 runs (173 to 174 atoms): 1,766 to 2,340 s each on 16 vCPUs (AMD EPYC).", "LAK ground state, with core levels and field gradients, in VASP, 2 runs (173 to 174 atoms): 458 to 653 s each on 16 vCPUs (AMD EPYC, Intel Xeon)."]}